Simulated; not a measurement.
{"formula": "NaH2ICl8", "space_group": "C2/m", "property": "electric field gradients and quadrupole couplings", "method": {"name": "r²SCAN+rVV10", "program": "dft", "known_error": "In our tests on 74 crystals, 83 quadrupole couplings of various elements lay typically 10% from the measured ones, and within 25% four times in five, though small ones can be far off."}, "notes": ["The gradients are for atoms at rest. Vzz is the tensor's principal value of largest size. A coupling is the size of eQVzz/h, for the isotope's tabulated quadrupole moment Q (Stone, IAEA, INDC(NDS)-0833, 2021). A site's number counts its element's sites in the structure's order.", "Spin–orbit coupling is left out, which can move the gradients at and beside I. In our tests it moved some heavy elements' by next to nothing, and Bi's in Bi₂Se₃ by over half.", "Our tests had no ²H.", "The remaining notes are on the crystal's structure and ground state.", "The gap of a halide in r²SCAN+rVV10 is typically 25 to 35% too narrow, by our tests.", "With spin–orbit coupling a gap in r²SCAN+rVV10 is usually too narrow, so it needn't be nearer the real one than the gap without."], "caution": "The crystal's structure or ground state is in some doubt; see the notes after the results.", "structure": {"cell": {"a": 10.067, "b": 7.525, "c": 7.764, "beta": 91.74}, "sites": [["Na", "2a", 0, 0, 0], ["H", "4i", 0.2781, 0, 0.8128], ["I", "2c", 0, 0, 0.5], ["Cl", "4i", 0.2467, 0, 0.5101], ["Cl", "4i", 0.2825, 0, 0.9804], ["Cl", "8j", 0.0016, 0.2355, 0.7278]], "relaxed_in": "r²SCAN+rVV10", "starting_structure": "a calculated one from the Alexandria database"}, "values": {"sites": {"Na": {"Vzz_1e21_V_per_m2": -0.35, "asymmetry": 0.26, "isotope": "23Na", "quadrupole_coupling_size_MHz": 0.876, "highest_NQR_line_MHz": 0.443}, "H": {"Vzz_1e21_V_per_m2": 2.25, "asymmetry": 0.03, "isotope": "2H", "quadrupole_coupling_size_MHz": 0.156, "highest_NQR_line_MHz": 0.118}, "I": {"Vzz_1e21_V_per_m2": -4.42, "asymmetry": 0.04, "isotope": "127I", "quadrupole_coupling_size_MHz": 73.6, "highest_NQR_line_MHz": 22.1}, "Cl1": {"Vzz_1e21_V_per_m2": 24.5, "asymmetry": 0.19, "Vzz_axis": "along a (towards a neighbouring I)", "isotope": "35Cl", "quadrupole_coupling_size_MHz": 48.5, "highest_NQR_line_MHz": 24.4}, "Cl2": {"Vzz_1e21_V_per_m2": 29.4, "asymmetry": 0.15, "Vzz_axis": "along c (towards a neighbouring H)", "isotope": "35Cl", "quadrupole_coupling_size_MHz": 58.1, "highest_NQR_line_MHz": 29.2}, "Cl3": {"Vzz_1e21_V_per_m2": 24.5, "asymmetry": 0.15, "Vzz_axis": "towards a neighbouring I", "isotope": "35Cl", "quadrupole_coupling_size_MHz": 48.4, "highest_NQR_line_MHz": 24.3}}}, "ground_state": {"method": "r²SCAN+rVV10", "program": "dft", "energy_above_hull_meV_per_atom": 14, "magnetic_order": "none"}, "notes_on_the_results": {"notes": ["By Löwdin's projections, Cl1's p orbital along the axis of Vzz holds 1.50 electrons, and the two across it 1.93 each on average; Cl2's p orbital along the axis of Vzz holds 1.40 electrons, and the two across it 1.97 each on average; Cl3's p orbital along the axis of Vzz holds 1.51 electrons, and the two across it 1.95 each on average. These counts move charge from anions to cations, so they compare only between sites with like neighbours, and to about 0.03 electron. In our tests such counts followed large changes of a gradient, but not always those of about 10%.", "The remaining notes are on the crystal's structure and ground state.", "The crystal's relaxation moved far from the starting structure.", "The crystal's relaxation began in space group P-1 with 12 atoms in the primitive cell, and ended within 0.03 Å of the higher symmetry of space group C2/m."]}, "run_times": {"this_property": ["r²SCAN+rVV10 single point with electric field gradients (12 atoms, 144 k-points): 10 s on 16 vCPUs (Intel Xeon).", "r²SCAN+rVV10 single point (12 atoms, 144 k-points): 10 s on 16 vCPUs (Intel Xeon).", "Together these used 5.3 vCPU-minutes."]}}